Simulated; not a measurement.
{"formula": "Ca4LaPd2", "space_group": "P2_1/m", "property": "Bader charges", "method": {"name": "r²SCAN, with Bader's analysis of the density", "program": "our DFT code", "known_error": "In our tests on over 100 crystals, our DFT code's and VASP's mean charges of an element differed by 0.01 e in the median, and by about 0.3 e at most, in perchlorates, where our DFT code's match a calculation with all the electrons."}, "notes": ["Sites are numbered by element in the order of the structure's list, and are given only where an element's atoms differ by 0.05 e or more.", "A Bader charge is not an oxidation state: in a salt it's usually smaller, and in an alloy it also counts how the atoms share the space.", "Our own script averages the atoms' charges, and gives any maximum of the density on a bond between two like atoms of a non-metal or metalloid to those atoms.", "Electrons between the atoms, as in an electride, count as an atom's unless the density has a maximum there."], "caution": "The crystal's structure or ground state is in some doubt; see the notes after the results.", "values": {"mean_charges_e": {"Ca": 1.06, "La": 0.96, "Pd": -2.61}, "charges_of_unlike_sites_e": {"Ca1": 1.03, "Ca2": 1.02, "Ca3": 1.1, "Pd1": -2.36, "Pd2": -2.86}, "mean_basin_volumes_Å3": {"Ca": 20.0, "La": 33.4, "Pd": 48.4}}, "structure": {"cell": {"a": 8.182, "b": 6.609, "c": 8.417, "beta": 112.46}, "sites": [["Ca", "2e", 0.1081, 0.25, 0.4783], ["Ca", "2e", 0.8422, 0.25, 0.7699], ["Ca", "4f", 0.2657, 0.5008, 0.9162], ["La", "2e", 0.4755, 0.25, 0.351], ["Pd", "2e", 0.1026, 0.25, 0.1303], ["Pd", "2e", 0.4763, 0.25, 0.7389]], "relaxed_in": "r²SCAN", "starting_structure": "a calculated one from the Alexandria database"}, "ground_state": {"method": "r²SCAN", "program": "our DFT code", "energy_above_hull_meV_per_atom": 99, "magnetic_order": "none"}, "notes_on_the_results": {"notes": ["The remaining notes are on the crystal's structure and ground state.", "Started from a learned potential's guess instead, DFT relaxes the crystal into another form, with space group P2_1/m and 30.59 Å³ per atom, which is 6 meV per atom lower, and which the energy above the hull doesn't count."]}, "run_times": {"this_property": ["Our DFT code, r²SCAN single point with Bader charges (14 atoms, 216 k-points): 37 s on 16 vCPUs (Intel Xeon)."]}}